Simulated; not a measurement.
{"formula": "Ba2NpVO6", "space_group": "Fm-3m", "property": "effective masses", "method": {"name": "r²SCAN without spin–orbit coupling or phonons, as the bare bands' conductivity masses, averaged over each edge's carriers at 300 K", "program": "The DFT code and BoltzTraP2 26.3.1"}, "notes": ["The distance to the next band is the least at one k-point, among the states within 0.1 eV of the edge.", "The masses are averaged over magnetic domains.", "A density-of-states mass is that of one band with both spins which would hold as many carriers.", "The moments are held in their order, which a real crystal may have lost at 300 K. Another order, even of nearly the same energy, can halve or double a heavy mass.", "In reality an actinide's 5f bands are much changed by spin–orbit coupling and by correlation, which are left out, so the figures for any edge that is made of them are only a rough guide.", "The remaining notes are on the crystal's structure and ground state.", "A partly filled 5f shell has several states in r²SCAN, and a calculation can end in one that is up to 0.1 eV per atom above the lowest, with another gap and another ranking of the magnetic orders.", "The ground state's moments on neptunium are the spins alone, without the orbital moments that spin–orbit coupling brings. The real moments on neptunium, and their order, may be quite different, or they may vanish.", "r²SCAN puts the filled 5f levels of neptunium too high and the empty ones too low, so the real gap may be much wider than r²SCAN's, as it was by 1.5 to 2 eV in our tests of three dioxides.", "r²SCAN can choose the wrong magnetic order, or give one to a crystal that really has none."], "caution": "Some of these results are doubtful; see the notes after them.", "structure": {"cell": {"a": 8.34}, "sites": [["Ba", "8c", 0.25, 0.25, 0.25], ["Np", "4a", 0, 0, 0], ["V", "4b", 0.5, 0.5, 0.5], ["O", "24e", 0.2614, 0, 0]], "relaxed_in": "r²SCAN", "starting_structure": "a calculated one from the Alexandria database"}, "values": {"electron_mass_mₑ": 3.7, "electron_density_of_states_mass_mₑ": 6.6, "effective_density_of_conduction_states_at_300_K_per_cm3": 4.2e+20, "distance_to_the_next_conduction_band_of_its_spin_eV": 0.0, "distance_to_the_conduction_bottom_of_the_other_spin_eV": 0.22, "hole_mass_mₑ": 5.6, "hole_density_of_states_mass_mₑ": 6.4, "effective_density_of_valence_states_at_300_K_per_cm3": 4e+20, "distance_to_the_next_valence_band_of_its_spin_eV": 0.0, "distance_to_the_valence_top_of_the_other_spin_eV": 0.16}, "ground_state": {"method": "r²SCAN", "program": "dft", "energy_above_hull_meV_per_atom": 49, "magnetic_order": "ferrimagnetic"}, "notes_on_the_results": {"notes": ["Two bands of one spin meet at the conduction bottom, to within 5 meV.", "The gap of these bands, 0.42 eV, is well under HSE06's, 1.80, so their edges may be other states than the real ones, or have other shapes.", "The real crystal may be a metal, without these band edges.", "The magnetic cell is twice as large as the crystal's primitive cell. That folds the bands, so the next band can be the same one, brought from another wavevector.", "The remaining notes are on the crystal's structure and ground state.", "A distortion to a lower symmetry strains the crystal by up to 0.9% and shifts atoms by up to 0.09 Å, which is averaged out in the structure that is given."], "on_the_method": {"known_error": "We have no test on magnets or on bands as narrow as its electrons' and holes', whose masses depend strongly on the functional, and whose real carriers often hop as small polarons."}}, "run_times": {"this_property": ["r²SCAN single point with band energies, 9 runs (20 atoms, 294 k-points, spin-polarised): from 85 s (bands at 261 k-points) to 9.7 min (bands at 63 k-points) on 16 vCPUs, summing to 37 min.", "BoltzTraP2, band interpolation and Boltzmann transport (20 atoms, 12 bands, 579 irreducible k-points): 7 s on 4 vCPUs (Intel Xeon).", "Together these used 9.9 vCPU-hours."]}}